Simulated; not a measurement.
{"formula": "FrTlO", "space_group": "C2/m", "property": "refractive index and optical absorption", "method": {"name": "r²SCAN+rVV10 by independent particles, moved to HSE06's gap, without excitons, local fields, phonons or spin–orbit coupling", "program": "dft", "known_error": "In our tests on 54 crystals with direct gaps over 1.2 eV, it missed the refractive index measured below the gap by 3% on average, while Abbe numbers were about a quarter too high, and absorption near the edge was often only half the measured."}, "notes": ["If p, d or f levels of Tl form a band edge, spin–orbit coupling mixes them, which can brighten a weak or forbidden transition, though not one that parity forbids, and can shrink the spread between polarisations.", "The onsets share the error of HSE06's gap. In our tests on 150 semiconductors to which it gave 1 to 4 eV, HSE06 missed the measured gap by 0.3 eV on average, and was up to about 1 eV too narrow in ionic ones.", "Coordinates of k are in the reciprocal axes of the conventional cell.", "The remaining notes are on the crystal's structure and ground state.", "Nearly all the compounds of Fr from which the hull is built are copies of like elements' compounds, so a missing competing phase is likelier than usual.", "The gap in r²SCAN+rVV10 is typically 20 to 30% too narrow, by our tests."], "structure": {"cell": {"a": 14.253, "b": 3.815, "c": 6.603, "beta": 106.29}, "sites": [["Fr", "4i", 0.1185, 0, 0.3405], ["Tl", "4i", 0.3496, 0, 0.14], ["O", "4i", 0.2471, 0, 0.7976]], "relaxed_in": "r²SCAN+rVV10", "starting_structure": "a guess, made by putting other elements into another crystal's structure, with its cell estimated from like compounds, by learned potentials and a fit to DFT's volumes"}, "values": {"refractive_index_at_long_wavelengths": 2.26, "electronic_permittivity": 5.09, "refractive_index_at_589_nm": 2.46, "refractive_index_at_589_nm_by_polarisation": {"nearly perpendicular to the ab plane": 2.42, "along b": 2.47, "at 8° from a": 2.48}, "birefringence_at_long_wavelengths": 0.043, "birefringence_at_589_nm": 0.062, "abbe_number": null, "onset_of_direct_absorption_at_1_per_μm_eV": 2.33, "onset_above_band_gap_eV": 0.4, "onset_of_direct_absorption_at_10_per_μm_eV": 3.14, "direct_absorption_at_589_nm_per_μm": 0, "efficiency_of_an_ideal_solar_cell_0.5_μm_thick_by_direct_absorption_percent": 11.9}, "ground_state": {"method": "r²SCAN+rVV10", "program": "dft", "energy_above_hull_meV_per_atom": 0, "magnetic_order": "none"}, "notes_on_the_results": {"notes": ["Every transition is moved up by 0.49 eV, which makes the least direct gap 2.29 eV, as in HSE06. The band gap in HSE06 is 1.92 eV, and without phonons nothing is absorbed between the two.", "The transition across r²SCAN+rVV10's least direct gap, at a point near k = (0.78, 0, −0.57), is weak: its Kane energy 2|p|²/m is 0.64 eV, as a mean over polarisations. The first transition at that point whose mean Kane energy is 1 eV or more lies 2.27 eV higher.", "Some polarisation reaches 1 per μm at 2.29 eV, and at 2.84 eV all of them do, a spread of 0.55 eV. The first polarisation lies at 6° from a and the last along b, 90° apart.", "Up to 9 eV, the mean ε₂, smoothed by 0.1 eV, has peaks of 5.9 at 4.5 eV and 5.8 at 5.4 eV.", "The mean index rises by 0.1969 from 656 to 486 nm, for an Abbe number of 7.4, which doesn't count, since the crystal absorbs at or near those wavelengths.", "Sunlight (AM1.5G) offers 16.4 mA/cm² above the band gap of 1.92 eV, of which a film 500 nm thick on a mirror, with no reflection at its front, absorbs 8.1 by direct transitions. With only the radiative loss of a perfect absorber with that gap, a film's efficiency would be 11.9%. With so indirect a gap a real film also absorbs with a phonon's help, as silicon does, and could be far more efficient."]}, "run_times": {"this_property": ["HSE06 single point with band energies (6 atoms, 72 k-points, bands at 6 k-points): 18 s on 16 vCPUs (AMD EPYC).", "r²SCAN+rVV10 single point with independent-particle optics, 2 runs (6 atoms, 120 k-points): 26 s (1 k-point for the optics, 12 empty bands) and 7.4 min (32 empty bands, k·p interpolation between the k-points) on 4 vCPUs (Intel Xeon).", "Together these used 36 vCPU-minutes."]}}